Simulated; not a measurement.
{"formula": "FeInAlF6", "space_group": "C2", "property": "relaxed structure and formation energy", "method": {"name": "r²SCAN+U (U = 2.5 eV on Fe)", "program": "dft", "known_error": "On oxides and halides with a U in our tests, it missed measured formation enthalpies by 0.03 eV per atom and volumes by 1% on average. Its competing phases and elements may have used any of our builds. Put on one zero, their energies agreed within 0.13 meV per atom in nine of ten, but about one magnetic run in fifty ended in another state."}, "notes": ["The hull is built from a list of measured and predicted phases of these elements, in the same method. Most of those were relaxed by a learned potential and then loosely by DFT, which in a few left the potential's cell as it was.", "The energies of the metals with a U, and of O₂, F₂ and Cl₂, each have a shift that is fitted to measured formation enthalpies.", "In our tests on fluorides of Cr and Co, the method favoured the metal's higher valence by about 0.2 eV per metal atom, which bears on the energy above the hull.", "A label such as F1 counts that element's sites, in the structure's order.", "The crystal's structure is within 0.1 Å of space group P312.", "Our list of phases has no other structure of this formula, so none was compared.", "In our tests on five chlorides and bromides, the gap in r²SCAN with a U was up to 1.5 eV too narrow. We have tested no fluoride, whose gap may be several eV too narrow.", "r²SCAN+U can choose the wrong magnetic order, or give one to a crystal that really has none.", "With a U, an order of the d orbitals can distort a crystal far more than it really does."], "caution": "Some of these results are doubtful; see the notes after them.", "structure": {"cell": {"a": 5.262, "b": 9.136, "c": 5.896, "beta": 90.12}, "sites": [["Fe", "2a", 0, 0, 0], ["In", "2b", 0, 0.6645, 0.5], ["Al", "2a", 0, 0.3332, 0], ["F", "4c", 0.1213, 0.1843, 0.8263], ["F", "4c", 0.1562, 0.4676, 0.8233], ["F", "4c", 0.212, 0.8442, 0.8296]], "relaxed_in": "r²SCAN+U (U = 2.5 eV on Fe)", "before_relaxation": {"source": "a calculated one from the Alexandria database", "space_group": "P312", "cell": {"a": 5.356, "c": 5.933}, "sites": [["Fe", "1a", 0, 0, 0], ["In", "1d", "1/3", "2/3", 0.5], ["Al", "1e", "2/3", "1/3", 0], ["F", "6l", 0.3703, 0.0642, 0.825]]}}, "values": {"formation_energy_eV_per_atom": -2.937, "energy_above_hull_meV_per_atom": 55, "band_gap_eV": 3.27, "gap_is_direct": false, "least_direct_gap_eV": 3.3, "density_g_per_cm3": 3.65, "volume_Å3_per_atom": 15.75, "magnetic_order": "ferromagnetic", "kind_of_order_is_decided_in_this_method": false, "net_moment_μB_per_formula_unit": 4.0, "dimensions_of_bonding": 3, "is_polar": false, "nearest_neighbours_Å": {"Al–F": 1.81, "Fe–F": 2.07, "In–F": 2.75}, "neighbours": {"Fe": "6 F (4 at 2.07 and 2 at 2.11 Å) [FeF₆ octahedron, angles 71 to 99°]", "In": "6 F (2 at 2.75 and 4 at 2.78 Å) [InF₆ octahedron, angles 76 to 108°]", "Al": "6 F (2 at 1.81 and 4 at 1.82 Å) [AlF₆ octahedron, angles 83 to 94°]", "F1": "1 Al at 1.82 Å, 1 Fe at 2.07 Å (Al–F–Fe 103°) and 1 In at 2.78 Å", "F2": "1 Al at 1.81 Å, 1 Fe at 2.11 Å (Al–F–Fe 102°) and 1 In at 2.75 Å", "F3": "1 Al at 1.82 Å, 1 Fe at 2.07 Å (Al–F–Fe 103°) and 1 In at 2.78 Å"}, "shortest_distances_of_other_pairs_Å": {"Fe–Al": 3.04}, "lowest_mixture_of_other_formulas": [{"formula": "AlF3", "space_group": "R-3c", "share_of_atoms": 0.444, "formation_energy_eV_per_atom": -3.886, "structure_is_from": "the Materials Project"}, {"formula": "FeF2", "space_group": "P4_2/mnm", "share_of_atoms": 0.333, "formation_energy_eV_per_atom": -2.537, "structure_is_from": "the Materials Project"}, {"formula": "InF2", "space_group": "C2/c", "share_of_atoms": 0.167, "formation_energy_eV_per_atom": -2.512, "structure_is_from": "Alexandria"}, {"formula": "In", "share_of_atoms": 0.056}], "energy_above_that_mixture_meV_per_atom": 55}, "notes_on_the_results": {"notes": ["A learned potential took the relaxation's first steps, and DFT finished it. Its relaxation looked for no distortion of lower symmetry, except any that an order of spins or orbitals brings. A separate calculation of its harmonic phonons, in the same method, gave an imaginary mode. That may mean that the crystal would distort at 0 K, but in a metal or a magnet it can also be only an error of that calculation. These values are for the structure as given.", "The lowest orders that were compared lie within 1 meV per magnetic atom of each other, so in this method the crystal would order only below about 10 K, if at all, unless other pairs of spins couple more strongly.", "The crystal's relaxation began in space group P312 with 9 atoms in the primitive cell, and didn't keep that symmetry.", "Through its 6 F, Fe shares edges with 3 Al, and corners with 6 In. Through its 6 F, In shares corners with 6 Fe and 6 Al. Through its 6 F, Al shares edges with 3 Fe, and corners with 6 In.", "The formation energy is relative to Fe's fitted energy, tetragonal In, fcc Al and F₂'s fitted energy.", "The magnetic order is undecided, since the lowest states are too close to rank with confidence.", "The gap depends on the order: in r²SCAN+U and on the same k-points, another state, with opposed spins and no net moment, has a gap that is 0.06 eV wider.", "Occupations of the d shells' natural orbitals, out of 1 for each spin, with U = 2.5 eV on Fe: Fe, majority 1.00 × 5 and minority 0.99, 0.08, 0.07, 0.03 × 2.", "The electrons with a U may settle in several states, and this is the lowest that a search found in this cell. The orbitals with a U have less symmetry than the starting structure, and the atoms were free to follow.", "The band gap is indirect, from a point near k = (0.59, 0.04, −0.22) to the zone-boundary point k = (0, 1, 0). Both edges of the gap belong to the minority spin. The least direct gap within one spin lies at the zone-boundary point k = (0, 1, 0). Here k is in the reciprocal axes of the conventional cell."]}, "run_times": {"relaxation_and_ground_state": ["The learned potential PET-OMat, first guess at the structure, which DFT may not use (9 atoms): 8 s on 4 vCPUs (AMD EPYC).", "r²SCAN+U single point, 16 runs: from 8 s (9 atoms, 60 k-points, light settings) to 25 s (18 atoms, 36 k-points, spin-polarised, light settings) on 4 vCPUs (AMD EPYC), summing to 4.3 min.", "r²SCAN+U single point, 2 runs (18 atoms, spin-polarised, light settings): 12 s (48 k-points) and 14 s (54 k-points) on 16 vCPUs (AMD EPYC).", "r²SCAN+U search for the lowest filling of the orbitals, 3 runs (9 atoms, 3×3×3 k-mesh, spin-polarised, light settings): 17 to 55 s each on 4 vCPUs (AMD EPYC), summing to 2.0 min.", "r²SCAN+U relaxation (9 atoms, 81 k-points, spin-polarised, 8 steps): 73 s on 4 vCPUs (AMD EPYC).", "r²SCAN+U relaxation, 5 runs (spin-polarised): from 11 s (9 atoms, 60 k-points, 2 steps) to 35 s (18 atoms, 144 k-points, 2 steps) on 16 vCPUs (AMD EPYC), summing to 1.7 min.", "r²SCAN+U single point with band energies, 2 runs (9 atoms, 288 k-points, spin-polarised): 20 s (bands at 116 k-points) and 20 s (bands at 22 k-points) on 16 vCPUs (AMD EPYC).", "Together these used 76 vCPU-minutes."]}}